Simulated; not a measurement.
{"formula": "YCuO3", "space_group": "Pbcm", "property": "lattice thermal conductivity", "of": {"temperature_K": 300}, "method": {"name": "the phonons' Boltzmann equation with three-phonon, four-phonon and isotope scattering, and wave-like tunnelling between branches, on forces from r²SCAN", "program": "The DFT code, phono3py 4.13 and FourPhonon 1.3, with our own scripts for the force constants", "known_error": "In our test of r²SCAN near 300 K on 44 crystals that are bonded in three dimensions, it lay typically 13% above single crystals' measured values and 50% above polycrystals', and one in ten was off by a factor of 2."}, "notes": ["The crystal is taken as perfectly ordered, and any mixing of its elements on one kind of site, as in a solid solution, would usually lower the conductivity, and greatly if their masses differ widely.", "The conductivity is a mean over directions, for the perfect lattice as it is at 0 K, whether or not that survives to this temperature.", "The force constants were fitted to the forces in 70 randomly displaced supercells, with Born charges found by perturbation theory with r²SCAN.", "The strongest bonds set the cubic forces' share, which says little of a loosely held atom.", "The carriers' medians are weighted by the heat that each mode carries, and that of the free path needn't be the product of the other two. These medians follow whichever modes still carry the heat, so more scattering can raise them.", "Branches are counted from the lowest at each wavevector.", "The phonons' mesh has 351 wavevectors, and a listed mode's share of the heat is that of all its equivalent wavevectors together. The modes nearest Γ also stand for the longer waves that the mesh misses, so their shares, and those of the lowest frequencies, depend on the mesh.", "Tunnelling between branches is in the conductivity, and is left out of the shares of the heat and of the medians.", "The grains' walls are taken to scatter every phonon. The values by axis within one grain have the bulk crystal's tunnelling.", "An element's sites are numbered in the order in which the structure lists them.", "Wavevectors q are in the reciprocal axes of the conventional cell.", "The remaining notes are on the crystal's structure and ground state.", "In our tests on oxides and fluorides of Cu or Ag that is beyond divalent, the gap in r²SCAN was typically 45 to 65% narrower than HSE06's, which may itself be too wide."], "caution": "The crystal's structure or ground state is in some doubt; see the notes after the results.", "structure": {"cell": {"a": 3.749, "b": 12.207, "c": 5.274}, "sites": [["Y", "4d", 0.2442, 0.0823, 0.25], ["Cu", "4d", 0.4153, 0.8266, 0.25], ["O", "4c", 0.3449, 0.25, 0], ["O", "8e", 0.2454, 0.5814, 0.5114]], "relaxed_in": "r²SCAN", "starting_structure": "a calculated one from the Alexandria database"}, "values": {"conductivity_W_per_m_K": 10, "conductivity_by_axis_W_per_m_K": {"a": 8.7, "b": 8.2, "c": 14}, "isotopically_pure_conductivity_W_per_m_K": 10, "conductivity_in_100_nm_grains_W_per_m_K": 6.0, "conductivity_by_axis_within_one_100_nm_grain_W_per_m_K": {"a": 4.5, "b": 4.9, "c": 8.6}, "frequency_below_which_heat_is_carried_in_100_nm_grains_cm-1": {"50%": 96, "90%": 247}, "percent_of_heat_by_the_lowest_three_branches_in_100_nm_grains": 49, "lattice_thermal_diffusivity_mm2_per_s": 3.9, "isochoric_heat_capacity_MJ_per_m3_K": 2.64, "heat_carriers": {"median_free_path_nm": 56, "median_speed_km_per_s": 3.4, "median_lifetime_ps": 14, "percent_of_heat_capacity_that_carries_half_the_heat": 0.68}, "frequency_below_which_heat_is_carried_cm-1": {"50%": 69, "90%": 177}, "percent_of_heat_by_frequency_cm-1": {"0 to 50": 28, "50 to 100": 42, "100 to 150": 16, "150 to 200": 5, "200 to 250": 3, "250 to 300": 1, "over 300": 4}, "percent_of_heat_by_branch": {"1": 18, "2": 27, "3": 20, "4": 7, "5": 9, "6": 3, "7 to 60": 16}, "modes_that_carry_the_most_heat": [{"branch": 3, "at": "q = (0, 0, 1/9)", "equivalent_wavevectors": 2, "frequency_cm-1": 58, "speed_km_per_s": 8.0, "lifetime_ps": 58, "percent_of_heat": 5.9}, {"branch": 2, "at": "q = (1/13, 0, 0)", "equivalent_wavevectors": 2, "frequency_cm-1": 26, "speed_km_per_s": 3.7, "lifetime_ps": 200, "percent_of_heat": 4.3}, {"branch": 2, "at": "q = (0, 1/3, 0)", "equivalent_wavevectors": 2, "frequency_cm-1": 34, "speed_km_per_s": 3.7, "lifetime_ps": 120, "percent_of_heat": 3.6}, {"branch": 3, "at": "q = (1/13, 0, 1/9)", "equivalent_wavevectors": 4, "frequency_cm-1": 65, "speed_km_per_s": 7.0, "lifetime_ps": 22, "percent_of_heat": 3.1}, {"branch": 2, "at": "q = (1/13, 1/3, 1/9)", "equivalent_wavevectors": 8, "frequency_cm-1": 55, "speed_km_per_s": 4.0, "lifetime_ps": 33, "percent_of_heat": 3.0}, {"branch": 2, "at": "q = (1/13, 0, 1/9)", "equivalent_wavevectors": 4, "frequency_cm-1": 36, "speed_km_per_s": 3.7, "lifetime_ps": 75, "percent_of_heat": 3.0}, {"branch": 3, "at": "q = (1/13, 0, 0)", "equivalent_wavevectors": 2, "frequency_cm-1": 40, "speed_km_per_s": 5.6, "lifetime_ps": 60, "percent_of_heat": 2.9}, {"branch": 1, "at": "q = (0, 1/3, 1/9)", "equivalent_wavevectors": 4, "frequency_cm-1": 39, "speed_km_per_s": 3.5, "lifetime_ps": 52, "percent_of_heat": 2.2}], "heat_capacity_weighted_anharmonic_linewidth_percent_of_frequency": 1.7, "cubic_forces_at_classical_thermal_displacements_percent_of_harmonic": 15, "four_phonon_percent_of_heat_carrying_phonons_scattering": 4, "tunnelling_percent_of_conductivity": 3}, "ground_state": {"method": "r²SCAN", "program": "dft", "energy_above_hull_meV_per_atom": 8, "magnetic_order": "none"}, "notes_on_the_results": {"notes": ["The conductivity would be 4% higher without four-phonon scattering, and unchanged in the relaxation-time approximation.", "Our own correction for the longest sound waves, which phono3py's mesh samples poorly, gives 15% of the conductivity.", "Tunnelling isn't calculated again for the mean values without four-phonon scattering, with one isotope of each element and in grains, but is held at 0.35 W/(m K).", "By the fitted force constants, the lowest optical mode at Γ is 83 cm⁻¹, moving the atoms mostly along c, with 62% of its kinetic energy on Y, 24% on O (21% on O2) and 14% on Cu; and the lowest mode of the waves that double the cell, at q = (0, 1/2, 0), is 46 cm⁻¹, moving the atoms mostly along c, with 45% of its kinetic energy on Y, 30% on Cu and 24% on O (17% on O2).", "A separate calculation of its harmonic spectrum, by frozen waves, found no imaginary mode at its own wavevectors.", "The remaining notes are on the crystal's structure and ground state.", "Only estimates put some other structures of this formula higher, so one may still be lower. They rest partly on a stored DFT result in the DFT code's r²SCAN+rVV10, shifted by a fit to the scale of the DFT code's r²SCAN, and partly on structures that a learned potential relaxed, and DFT didn't."]}, "run_times": {"this_property": ["Drawing of randomly displaced supercells: 3 s on 4 vCPUs (AMD EPYC).", "r²SCAN single point, 74 runs: from 14 s (60 atoms, 12 k-points) to 2.0 min (100 atoms, 12 k-points) on 16 vCPUs (AMD EPYC), summing to 35 min.", "r²SCAN DFPT permittivity and Born charges with their ground state (20 atoms, 72 k-points, further k-points of its own for the field's response): 24 s on 16 vCPUs (AMD EPYC).", "phono3py and FourPhonon, phonon Boltzmann transport with three-phonon scattering and randomly sampled four-phonon processes, after a fit of force constants to given forces (20 atoms, 351 three-phonon q-points): 4.0 min on 16 vCPUs (AMD EPYC).", "Together these used 10 vCPU-hours."]}}